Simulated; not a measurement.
{"formula": "Ra4CeMn3O12", "space_group": "R-3m", "property": "Bader charges", "method": {"name": "r²SCAN+U (U = 1 eV on Ce and 1.7 eV on Mn), with Bader's analysis of the density", "program": "our DFT code", "known_error": "In our tests on over 100 crystals, our DFT code's and VASP's mean charges of an element differed by 0.01 e in the median, and by about 0.3 e at most, in perchlorates, where our DFT code's match a calculation with all the electrons."}, "notes": ["A Bader charge is not an oxidation state: in a salt it's usually smaller, and in an alloy it also counts how the atoms share the space.", "Our own script averages the atoms' charges, and gives any maximum of the density on a bond between two like atoms of a non-metal or metalloid to those atoms.", "The values leave out spin–orbit coupling.", "The remaining notes are on the crystal's structure and ground state.", "Nearly all the compounds of Ra from which the hull is built are copies of like elements' compounds, so a missing competing phase is likelier than usual.", "In our tests on oxides, the gap in r²SCAN with a U missed measured ones by 0.5 eV on average, and was about as often too wide as too narrow.", "r²SCAN+U can choose the wrong magnetic order, or give one to a crystal that really has none."], "structure": {"cell": {"a": 5.926, "c": 28.844}, "sites": [["Ra", "6c", 0, 0, 0.131], ["Ra", "6c", 0, 0, 0.2837], ["Ce", "3a", 0, 0, 0], ["Mn", "3b", 0, 0, 0.5], ["Mn", "6c", 0, 0, 0.4128], ["O", "18h", 0.1427, 0.8573, 0.4577], ["O", "18h", 0.1552, 0.8448, 0.6225]], "relaxed_in": "r²SCAN+U (U = 1 eV on Ce and 1.7 eV on Mn)", "starting_structure": "a guess, made by putting other elements into another crystal's structure, with its cell estimated from like compounds, by learned potentials and a fit to DFT's volumes"}, "values": {"mean_charges_e": {"Ra": 1.65, "Ce": 2.32, "Mn": 1.95, "O": -1.23}, "mean_basin_volumes_Å3": {"Ra": 25.4, "Ce": 14.9, "Mn": 6.7, "O": 13.0}}, "ground_state": {"method": "r²SCAN+U", "program": "our DFT code", "energy_above_hull_meV_per_atom": 0, "magnetic_order": "antiferromagnetic"}, "run_times": {"this_property": ["Our DFT code, r²SCAN+U single point with Bader charges (40 atoms, 100 k-points, spin-polarised): 73 s on 16 vCPUs (Intel Xeon)."]}}